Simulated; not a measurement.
{"fragment": "BH2", "formula": "BH2", "covered_by": "hfac*, 3 in the cell, or 1.6 a nm²", "abbreviations": {"hfac": "hexafluoroacetylacetonate, C5HO2F6"}, "face": "Ir(211)", "about": "Part of a network of reactions for the thermal atomic layer deposition of Ir on itself. The slab was cut from the crystal at rev-vdW-DF2's lattice (a = 3.859 Å), and is 8.5 Å thick, with its lowest 50% of atoms held. It has (111) terraces three atoms wide, between (100) steps. In rev-vdW-DF2's tests of this slab with Cl, CO and an adatom, a finer k-mesh than the energies' moved an energy of adsorption by up to 0.008 eV (0.4%), a wider cell (where the site was the same) by 0.009 eV (0.5%), and more held layers by 0.02 eV (1.2%), where the percentages are of those energies' mean size.", "method": "Plane-wave PAW DFT in our DFT code. rev-vdW-DF2 made the structures and vibrations, from starts that learned potentials proposed, and r²SCAN+rVV10, optB88-vdW and RPBE are single points on those structures. optB88-vdW is close kin to rev-vdW-DF2, so their agreement shows little. RPBE has no dispersion, so it binds large fragments too weakly, to the slab and to each other. A star marks what is adsorbed. Energies are electronic, with no zero-point energy unless they say so. PET-MAD ran with D3 dispersion. The slab is Ir120, with its lowest 60 atoms held, in a cell of 1.82 nm² by 27.5 Å, with a dipole correction. Its k-mesh is 2×2 shifted for structures and 2×2 shifted for energies, which are extrapolated from a Gaussian smearing of 0.2 eV. Each energy had a search for lower electronic states. rev-vdW-DF2's also tested for a magnet, and the other methods have spin only where it found one. In a bond or a structure the slab's atoms are marked (s) and the layer's (l), and z is from the slab's highest atom under the layer alone. Atoms count as bonded within 1.22 times the sum of their covalent radii plus 0.1 Å, and hollows of different stacking aren't told apart. Wavenumbers are with the slab held still, so by the reduced mass the stretch of a bond to one of its atoms is too low, by up to about half where that atom is much the lighter. The layer is held still too, so the stretch of a heavy atom's bond to one of its light atoms can be several times too low. The layer's copies are spectators, and whatever the equation names is added to them. Every structure has that same count, which stay whole on the slab but are arranged anew, and its energy is taken against the layer alone, as its own search arranged it, which needn't be the lowest way. What is added can squeeze the spectators into the rest of a small cell, which can cost more than on a wide face at this coverage. Only a metal atom that is added, bare or in a complex, may bond to spectators, and not if one of its ligands is their like. Any other bond to one counts as another species, and so as another step. Whether such a layer would form, or last at a process's temperature, isn't tested here.", "the_layer_alone_in_rev-vdW-DF2": {"copies_by_their_bonds": {"C to 1 Ir (×2); O to 1 Ir (×2)": 2, "C to 1 Ir (×2); O to 1 Ir": 1}}, "known_errors": ["Against 9 binding energies of H, O and small molecules on Ru, Rh and Ir, derived from measurements, the mean absolute error was 0.33 eV (29% of the mean size) in rev-vdW-DF2, 0.49 (43%) in r²SCAN+rVV10, 0.33 (29%) in optB88-vdW and 0.29 (25%) in RPBE. In rev-vdW-DF2, all of them were too strong. RPBE's error is mostly that of NH₃ and two alkanes, which it binds too weakly or not at all. In rev-vdW-DF2, 7 differences between them of over 0.2 eV (0.61 on average) were 25% off, and 100% had the right sign. So rev-vdW-DF2 missed our pass mark (0.2 eV and 25%, with differences under 50% off and 85% right in sign). Trends between faces are barely tested. No measured case had a halogen, a precursor or a large ligand, or was on Mo or a compound.", "That check is of clean faces. Among spectators only two values were checked, water's binding among O on Ru and CO's barrier to burning among O on Rh (with 0.44 of a layer, against the measured 0.5), and the mean absolute error was 0.18 eV (20% of the mean size) in rev-vdW-DF2, 0.33 (37%) in r²SCAN+rVV10, 0.18 (21%) in optB88-vdW and 0.27 (30%) in RPBE. These are too few for a pass.", "A lower arrangement may exist. A fragment that is no step's reactant has seldom had such a start.", "Of 161 random states and tops on covered faces, a search twice as long from another seed found one lower by over 0.1 eV for 29 (18%), by 1.12 eV at most, and only a higher one for 25. It found one for 1 of the 2 that had none.", "In 14 random cases with no spin in the narrower cells, VASP's r²SCAN+rVV10 gave the saddles' heights over their two ends within 0.008 eV of this program's on average (1.0% of their mean size), and 0.04 eV at worst."], "search": "The learned potential PET-MAD relaxed 66 starts, and then 32 changes to the lowest. Some were set aside, as it broke up (32 starts); a spectator broke up (11 starts); it bonded to a spectator (3 starts). Another learned potential relaxed the lowest again. DFT relaxed 4 of the proposed structures.", "reaction": "BH3(g) → BH2* + 0.5 H2(g)", "its_energy_eV": {"covered": {"rev-vdW-DF2": -2.17, "r²SCAN+rVV10": -2.45, "optB88-vdW": -1.95, "RPBE": -1.65, "range": "0.80 eV, 39% of their mean size (0.50 eV without RPBE)", "signs": "agree"}, "clean": {"rev-vdW-DF2": -2.45, "r²SCAN+rVV10": -2.79, "optB88-vdW": -2.23, "RPBE": -2.01}}, "rise_from_the_clean_face_eV": {"rev-vdW-DF2": 0.28, "r²SCAN+rVV10": 0.34, "optB88-vdW": 0.27, "RPBE": 0.36, "range": "0.09 eV, 29% of their mean size (0.07 eV without RPBE)", "signs": "agree"}, "in_rev-vdW-DF2": {"bonded": "B to 3 Ir; H to 1 Ir (×2)", "bonded_on_the_clean_face": "B to 3 Ir; H to 1 Ir (×2)", "bonds_to_the_slab_Å": {"B1–Ir(s)": [2.04, 2.06, 2.11], "H2–Ir(s)": [1.82], "H3–Ir(s)": [1.8]}, "own_bonds_Å": {"B1–H2": 1.35, "B1–H3": 1.36}, "bader_charge_e": 0.2, "bader_charges_e": {"B1": 0.76, "H2": -0.3, "H3": -0.25}, "work_function_eV": {"the_layer_alone": 5.92, "with_it": 5.88}, "wavenumbers_cm-1": "390 453 533 552 626 688 1013 1708 1769", "to_the_nearest_spectators_Å": ["H3–O(l) 2.18", "H2–O(l) 3.81", "B1–F(l) 6.29"], "structure_Å": "B1 0.00 0.00 0.96; H2 0.72 -0.90 1.65; H3 -1.33 -0.27 1.03; Ir(s) -1.19 -0.24 -0.77; Ir(s) 0.75 1.62 -0.04; Ir(s) 1.35 -1.19 -0.04; O(l) -3.11 -0.77 2.19; O(l) 2.47 -4.28 1.80; F(l) 4.51 3.39 3.75"}, "notes": ["Some of the clean face's values are from a cell of another width."], "doubts": ["Some of these results are doubtful; see the notes after them."], "notes_on_the_results": {"doubts": ["In rev-vdW-DF2 2 of 4 starts of BH2* didn't stay as they were. The lowest of those became BH* + H*, 0.45 eV below the given state, which may be short-lived.", "In rev-vdW-DF2 1 of 3 starts of BH2* on the clean face didn't stay as they were. The lowest of those became BH* + H*, 0.32 eV below the given state, which may be short-lived."]}, "run_times": ["a search for a fragment's layers with the learned potential PET-MAD (218 atoms): 7,757 s on 16 vCPUs (AMD EPYC).", "anneals by molecular dynamics, and relaxations with a learned potential, and not DFT (162 atoms): 133 s on one shared H100.", "relaxations with a learned potential, and not DFT, 2 runs (162 to 165 atoms): 2 s each on one shared H100.", "rev-vdW-DF2 relaxation of a slab in our DFT code, 8 runs (162 to 165 atoms): 438 to 1,751 s each on 16 vCPUs (AMD EPYC, Intel Xeon).", "rev-vdW-DF2 single point on a slab in our DFT code, with a search for lower electronic states, 4 runs (162 to 165 atoms): 148 to 1,115 s each on 16 vCPUs (AMD EPYC, Intel Xeon).", "a search for a fragment's poses with the learned potential PET-MAD (123 atoms): 344 s on 16 vCPUs (AMD EPYC).", "a search for a fragment's poses among spectators with the learned potential PET-MAD (165 atoms): 1,511 s on 16 vCPUs (Intel Xeon).", "r²SCAN+rVV10 single point on a slab in our DFT code, with a search for lower electronic states, 2 runs (162 to 165 atoms): 319 to 346 s each on 16 vCPUs (AMD EPYC).", "optB88-vdW single point on a slab in our DFT code, with a search for lower electronic states, 2 runs (162 to 165 atoms): 113 to 138 s each on 16 vCPUs (AMD EPYC).", "RPBE single point on a slab in our DFT code, with a search for lower electronic states, 2 runs (162 to 165 atoms): 94 to 130 s each on 16 vCPUs (AMD EPYC, Intel Xeon).", "rev-vdW-DF2 force constants of an adsorbate by finite differences in our DFT code (165 atoms): 857 s on 16 vCPUs (AMD EPYC)."]}